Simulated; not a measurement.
{"formula": "GdRhIn2", "space_group": "Cmcm", "property": "Bader charges", "method": {"name": "r²SCAN, with Bader's analysis of the density", "program": "our DFT code", "known_error": "In our tests on over 100 crystals, our DFT code's and VASP's mean charges of an element differed by 0.01 e in the median, and by about 0.3 e at most, in perchlorates, where our DFT code's match a calculation with all the electrons."}, "notes": ["A Bader charge is not an oxidation state: in a salt it's usually smaller, and in an alloy it also counts how the atoms share the space.", "Our own script averages the atoms' charges, and gives any maximum of the density on a bond between two like atoms of a non-metal or metalloid to those atoms.", "Electrons between the atoms, as in an electride, count as an atom's unless the density has a maximum there.", "The remaining notes are on the crystal's structure and ground state.", "r²SCAN can choose the wrong magnetic order in a metal."], "values": {"mean_charges_e": {"Gd": 1.49, "Rh": -1.3, "In": -0.09}, "mean_basin_volumes_Å3": {"Gd": 19.0, "Rh": 23.0, "In": 22.8}}, "structure": {"cell": {"a": 4.412, "b": 10.176, "c": 7.794}, "sites": [["Gd", "4c", 0, 0.0671, 0.25], ["Rh", "4c", 0, 0.7874, 0.25], ["In", "8f", 0, 0.355, 0.0507]], "relaxed_in": "r²SCAN", "starting_structure": "a calculated one from the Materials Project"}, "ground_state": {"method": "r²SCAN", "program": "our DFT code", "energy_above_hull_meV_per_atom": 0, "magnetic_order": "ferromagnetic"}, "run_times": {"this_property": ["Our DFT code, r²SCAN single point with Bader charges (8 atoms, 768 k-points, spin-polarised): 65 s on 16 vCPUs (AMD EPYC)."]}}